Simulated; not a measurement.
{"formula": "Sc2Se3", "space_group": "C2/m", "property": "surface energy and band edges", "of": {"face": "(0 1 0)", "termination": "ScSe2, with Sc2Se2 at 1.90 Å beneath it as cut"}, "method": {"name": "r²SCAN on a slab, with HSE06 for the band edges that are marked so", "program": "dft", "known_error": "In our tests on ten faces, ionisation energies were on average 0.4 eV off in HSE06 and 0.8 in r²SCAN, and up to 1.1 and 1.7 too low (MgO), and seven faces' affinities 0.3 and 0.4 eV off on average, and up to 0.9 and 1.2; the surface energy is untested."}, "notes": ["The cut breaks 9.5 Sc–Se (2.74 Å) bonds per nm², for the two new faces together.", "The slab is bare and stoichiometric. A learned potential (PET-OMat) chose its cut and starting positions, from which r²SCAN relaxed it, with its middle held. A reconstruction may have been missed."], "structure": {"cell": {"a": 6.67, "b": 11.542, "c": 6.666, "beta": 109.55}, "sites": [["Sc", "2a", 0, 0, 0], ["Sc", "2d", 0, 0.5, 0.5], ["Sc", "4g", 0, 0.3339, 0], ["Se", "4i", 0.2565, 0, 0.7514], ["Se", "8j", 0.2487, 0.3362, 0.7553]], "relaxed_in": "r²SCAN", "starting_structure": "a calculated one from the Alexandria database", "slab": {"atoms": 40, "thickness_A": 23.1, "surface_cell": {"a": 6.67, "b": 6.67, "gamma": 109.5}}}, "values": {"surface_energy_J_per_m2": 0.48, "ionisation_energy_eV": 5.34, "electron_affinity_eV": 4.42, "ionisation_energy_hse06_eV": 5.57, "electron_affinity_hse06_eV": 4.17, "gap_at_face_eV": 0.93, "tensile_surface_stress_averaged_over_directions_N_per_m": 0.0, "outer_atoms_move_out_from_slab_middle_A": {"Se": 0.07, "Sc": -0.33}}, "ground_state": {"method": "r²SCAN", "program": "dft", "energy_above_hull_meV_per_atom": 0, "magnetic_order": "none"}, "notes_on_the_results": {"notes": ["The remaining notes are on the crystal's structure and ground state.", "At its size, the gap in r²SCAN is typically 20 to 40% too narrow, by our tests, and can be under half the real one."]}, "run_times": {"this_property": ["The learned potential PET-OMat, first guess at the structure, which DFT may not use (10 atoms): 10 s on 4 vCPUs (AMD EPYC).", "The learned potential PET-OMat, screening and relaxations of candidate slabs, 3 runs (at most 128 atoms): from 31 s (1 face) to 6.0 min (17 faces) on 16 vCPUs (AMD EPYC), summing to 7.2 min.", "r²SCAN relaxation in a fixed cell, 6 runs (cell with vacuum): from 23 s (30 atoms, 16 k-points, 4 steps) to 63 s (60 atoms, 9 k-points, 5 steps) on 16 vCPUs (AMD EPYC), summing to 3.9 min.", "r²SCAN single point, 9 runs: from 12 s (40 atoms, 4 k-points, cell with vacuum) to 44 s (60 atoms, 12 k-points, cell with vacuum) on 16 vCPUs (AMD EPYC), summing to 3.8 min.", "r²SCAN single point, 3 runs: from 18 s (10 atoms, 156 k-points) to 20 s (10 atoms, 150 k-points) on 4 vCPUs (AMD EPYC), summing to 57 s.", "r²SCAN single point with band energies, 3 runs (cell with vacuum): from 52 s (40 atoms, 25 k-points, bands at 20 k-points) to 95 s (60 atoms, 12 k-points, bands at 17 k-points) on 16 vCPUs (AMD EPYC), summing to 3.9 min.", "r²SCAN single point with band energies, 2 runs (10 atoms, bands at 1 k-point): 12 s (4×4×4 k-mesh) and 15 s (84 k-points) on 4 vCPUs (AMD EPYC).", "HSE06 single point, 4 runs: from 19 s (10 atoms, 4×4×4 k-mesh) to 2.3 min (40 atoms, 6 k-points, cell with vacuum) on 16 vCPUs (AMD EPYC), summing to 5.0 min.", "Together these used 6.4 vCPU-hours.", "These runs were for 3 cuts of its faces together."]}}